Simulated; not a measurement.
{"formula": "BN", "crystal": "cubic BN", "space_group": "F-43m", "property": "how much a point defect lowers the lattice thermal conductivity", "of": {"defect": "Ni between the atoms", "charge": 2, "unpaired_electrons": 2, "masses_amu": {"Ni": 58.7}, "1e20_per_cm3_as_percent_of_the_atoms": 0.059}, "series": ["Defects between the atoms in cubic BN, at a charge of +2, as scatterers of heat", "Ni between the atoms in cubic BN, at each charge, as a scatterer of heat", "Ni between the atoms in different crystals, at a charge of +2, as a scatterer of heat"], "method": {"programs": "VASP 6.6.1 for the forces, phono3py 4.13 for three-phonon scattering and the Boltzmann equation, FourPhonon 1.3 for four-phonon scattering, and our own scripts for the sum over the three lowest branches, isotope scattering (by Tamura's formula), relaxations, force constants and T-matrix", "steps": ["The defect's spin and starting structure were taken from a separate search of ours in VASP, among several structures. By that search's energies in r²SCAN, set against HSE06's band edges, this is its stable charge for Fermi levels from 0 to 1.68 eV above the valence-band top, in a gap of 5.79 eV.", "It was relaxed in r²SCAN in supercells of 64 and 216 sites, and from r²SCAN's structure in HSE06 and in PBEsol in 64, each at that method's own lattice constants, in a uniform background charge, with its spin held. Since one k-point can distort a defect in the small supercell, r²SCAN relaxed it there with 4 symmetric ones, and the force that one alone then leaves was taken out of the other two methods' relaxations. Its distances and stretching constants are given for the large supercell in r²SCAN, and for the small one in the other two. ", "In each of those, force constants were calculated for the guest and its first neighbours, and for any far-moved or spin-bearing atoms and their neighbours, by moves of ±0.02 Å, with symmetry used for equivalent atoms. HSE06 and PBEsol take the change from the small supercell to the large one from r²SCAN. Further out, to about 7 Å, the change in the force constants comes from the defect's strain and the pure crystal's third-order constants.", "Each phonon's rate of scattering is the T-matrix's, which holds to all orders for one defect in an endless crystal (after Mingo and others, 2010). It's averaged over the defect's orientations, multiplied by the concentration, and added to the phonon's other rates. A rate that is given for a frequency is a weighted mean over the phonons within about 12% of it, each scaled to it as the fourth power (or within about 20% and as the square, for the pure crystal's). So near a sharp resonance it can be far from the rate at that very frequency. Mass and bonds interfere, so their separate parts don't add up to the whole. A resonance here is a frequency at which one scattering channel's phase shift rises through an odd multiple of π/2, where that channel scatters as strongly as it can. It may be sharp or very broad, and is counted only if the shift goes on by at least 0.1π before it falls back. The shifts are found with the crystal's spectrum smoothed over about 0.2% of its highest frequency, so a resonance that needs a sharper feature of that spectrum, such as a flat band's edge, isn't counted. In 200 tests on coarser grids of frequencies and wavevectors, 96% gave the same result within 3%. In the others the lowest resonance moved by up to 60%, or was found on only one grid.", "The pure crystal was relaxed in each method, at 0 K and with no thermal expansion. HSE06's was relaxed in r²SCAN with the hybrid's change in the forces and stress added, as found in a supercell of 64 atoms.", "Its harmonic force constants come from moving each atom by ±0.02 Å, in r²SCAN in a supercell of 216 atoms. HSE06's and PBEsol's are those, plus the method's own difference from r²SCAN in 64 atoms. Each supercell has one k-point, away from Γ, and a cutoff of 420 eV. The dipoles' long-range part has VASP's Born charges in PBEsol, and the electronic permittivity in r²SCAN from our DFT code. It's multiplied by 0.97 in HSE06 and 0.83 in PBEsol, as fitted to their distant force constants.", "Its third- and fourth-order constants were fitted to the forces in small, randomly shaken supercells, in r²SCAN and in PBEsol. HSE06 has no fit of its own. It takes r²SCAN's, with the third order multiplied by 1.06, the ratio of the two methods' cubic forces in one shaken supercell.", "The conductivity is the lattice's alone, with three-phonon, four-phonon and natural isotope scattering, and is a mean over directions unless one is named. Relaxation times were summed over a mesh of 29,791 wavevectors, except in the three lowest branches, which our own script summed over 6,000 distinct ones that crowd towards Γ. There the three- and four-phonon rates are interpolated, with the three-phonon ones near Γ calculated on meshes two and four times as fine. For longer waves than were calculated, both are taken to fall as the square of the frequency. What the full solution of the Boltzmann equation adds to the relaxation times' result was taken from a mesh of 9,261 wavevectors, and the tunnelling between branches was added."], "known_error": "This method missed our pass mark against measurements at 300 K. For 11 impurities that give few free carriers, r²SCAN's added thermal resistivity is typically off by a factor of 1.6, either way, where the mark was 1.5. The worst three are off by 2.5 to 3, and the conductivity itself typically by 22%. Of 21 pairs of their samples that differ clearly, 15 are in the right order. A twelfth impurity gave no result. No interstitial is in that check. It's much worse for dopants that give free carriers. For five in Si, 3C-SiC and GaN, the measured added resistivity is typically four times r²SCAN's, and can be far more, probably because the carriers' own scattering is left out. So these values aren't those of a crystal with that many free carriers. The change in the force constants is cut off beyond the nearest atoms, in every method alike. Against r²SCAN's own forces for a frozen sound wave, on ten dopants, that put the bonds' part of the scattering off by about 10% in the middle of the acoustic band, and by a typical factor of 1.5 (2.7 at worst) at the lowest frequencies tested, either way. Against published calculations of 12 defects, r²SCAN's added resistivity is within 40% for nine. For three shallow dopants it's about two to four times smaller than theirs, which we haven't explained."}, "results": {"r²SCAN": {"mean_conductivity_at_300_K_without_free_carriers_W_per_m_K": {"pure": 788, "1e17 per cm³": 783, "1e18 per cm³": 740, "1e19 per cm³": 539, "1e20 per cm³": 223, "1e21 per cm³": 62.2}, "defects_per_cm3_that_lower_it_by": {"a tenth": 1.8e+18, "half": 2.8e+19}, "with_1e20_defects_per_cm3": {"fall_at_300_K_percent": 72, "added_thermal_resistivity_at_300_K_m_K_per_kW": 3.2, "conductivity_at_300_K_with_part_of_the_scattering_W_per_m_K": {"the change of the bonds alone, as if the guest had no mass": 251}, "other_conductivities_W_per_m_K": {"at 200 K": {"pure": 1530, "with_defects": 312}, "at 400 K": {"pure": 588, "with_defects": 207}, "at 600 K": {"pure": 414, "with_defects": 189}, "with boundaries that limit free paths to 20 nm, at 300 K": {"pure": 67.5, "with_defects": 48.5}, "with boundaries that limit free paths to 100 nm, at 300 K": {"pure": 216, "with_defects": 97.7}, "with boundaries that limit free paths to 1000 nm, at 300 K": {"pure": 535, "with_defects": 146}}, "below_which_half_of_the_heat_is_carried_by_relaxation_times_at_300_K": {"frequency_THz": {"pure": 11}, "free_path_nm": {"pure": 270}}, "mean_scattering_rates_of_phonons_at_300_K_per_ns": {"3 THz": {"by_the_defects": 2.7, "by_their_bonds_alone": 1.9, "in_the_pure_crystal": 5.4}, "4 THz": {"by_the_defects": 11, "by_their_bonds_alone": 7.0, "in_the_pure_crystal": 9.0}, "6 THz": {"by_the_defects": 200, "by_their_bonds_alone": 57, "in_the_pure_crystal": 19}, "8 THz": {"by_the_defects": 580, "by_their_bonds_alone": 270, "in_the_pure_crystal": 27}, "12 THz": {"by_the_defects": 290, "by_their_bonds_alone": 240, "in_the_pure_crystal": 39}, "16 THz": {"by_the_defects": 160, "by_their_bonds_alone": 190, "in_the_pure_crystal": 69}}}, "lowest_resonance": {"frequency_THz": 5.0}, "the_guest's_neighbours": [{"to": "4 B", "distance_Å": 1.8, "stretching_constant_eV_per_Å2": 19.2}, {"to": "6 N", "distance_Å": 1.91, "stretching_constant_eV_per_Å2": 13.7}], "principal_stiffnesses_against_moving_that_atom_alone_eV_per_Å2": {"Ni": [43.0, 43.0, 43.0]}}, "HSE06": {"mean_conductivity_at_300_K_without_free_carriers_W_per_m_K": {"pure": 879, "1e17 per cm³": 872, "1e18 per cm³": 823, "1e19 per cm³": 602, "1e20 per cm³": 255, "1e21 per cm³": 75.6}, "defects_per_cm3_that_lower_it_by": {"a tenth": 1.8e+18, "half": 2.8e+19}, "with_1e20_defects_per_cm3": {"fall_at_300_K_percent": 71, "added_thermal_resistivity_at_300_K_m_K_per_kW": 2.8, "conductivity_at_300_K_with_part_of_the_scattering_W_per_m_K": {"the change of the bonds alone, as if the guest had no mass": 300}, "other_conductivities_W_per_m_K": {"at 200 K": {"pure": 1720, "with_defects": 380}, "at 400 K": {"pure": 651, "with_defects": 229}, "at 600 K": {"pure": 460, "with_defects": 207}, "with boundaries that limit free paths to 20 nm, at 300 K": {"pure": 69.4, "with_defects": 50.2}, "with boundaries that limit free paths to 100 nm, at 300 K": {"pure": 226, "with_defects": 103}, "with boundaries that limit free paths to 1000 nm, at 300 K": {"pure": 579, "with_defects": 159}}, "below_which_half_of_the_heat_is_carried_by_relaxation_times_at_300_K": {"frequency_THz": {"pure": 11}, "free_path_nm": {"pure": 310}}, "mean_scattering_rates_of_phonons_at_300_K_per_ns": {"3 THz": {"by_the_defects": 1.8, "by_their_bonds_alone": 1.1, "in_the_pure_crystal": 4.7}, "4 THz": {"by_the_defects": 7.0, "by_their_bonds_alone": 3.7, "in_the_pure_crystal": 8.4}, "6 THz": {"by_the_defects": 92, "by_their_bonds_alone": 27, "in_the_pure_crystal": 16}, "8 THz": {"by_the_defects": 750, "by_their_bonds_alone": 210, "in_the_pure_crystal": 23}, "12 THz": {"by_the_defects": 260, "by_their_bonds_alone": 260, "in_the_pure_crystal": 35}, "16 THz": {"by_the_defects": 160, "by_their_bonds_alone": 180, "in_the_pure_crystal": 65}}}, "lowest_resonance": {"frequency_THz": 7.2}, "the_guest's_neighbours": [{"to": "4 B", "distance_Å": 1.79, "stretching_constant_eV_per_Å2": 20.3}, {"to": "6 N", "distance_Å": 1.89, "stretching_constant_eV_per_Å2": 14.9}], "principal_stiffnesses_against_moving_that_atom_alone_eV_per_Å2": {"Ni": [45.5, 45.5, 45.5]}}, "PBEsol": {"mean_conductivity_at_300_K_without_free_carriers_W_per_m_K": {"pure": 844, "1e17 per cm³": 837, "1e18 per cm³": 789, "1e19 per cm³": 571, "1e20 per cm³": 237, "1e21 per cm³": 67.4}, "defects_per_cm3_that_lower_it_by": {"a tenth": 1.7e+18, "half": 2.7e+19}, "with_1e20_defects_per_cm3": {"fall_at_300_K_percent": 72, "added_thermal_resistivity_at_300_K_m_K_per_kW": 3.0, "conductivity_at_300_K_with_part_of_the_scattering_W_per_m_K": {"the change of the bonds alone, as if the guest had no mass": 265}, "other_conductivities_W_per_m_K": {"at 200 K": {"pure": 1640, "with_defects": 335}, "at 400 K": {"pure": 626, "with_defects": 217}, "at 600 K": {"pure": 436, "with_defects": 196}, "with boundaries that limit free paths to 20 nm, at 300 K": {"pure": 69.5, "with_defects": 50.3}, "with boundaries that limit free paths to 100 nm, at 300 K": {"pure": 225, "with_defects": 103}, "with boundaries that limit free paths to 1000 nm, at 300 K": {"pure": 566, "with_defects": 153}}, "below_which_half_of_the_heat_is_carried_by_relaxation_times_at_300_K": {"frequency_THz": {"pure": 11}, "free_path_nm": {"pure": 290}}, "mean_scattering_rates_of_phonons_at_300_K_per_ns": {"3 THz": {"by_the_defects": 2.8, "by_their_bonds_alone": 1.8, "in_the_pure_crystal": 5.2}, "4 THz": {"by_the_defects": 12, "by_their_bonds_alone": 6.8, "in_the_pure_crystal": 9.2}, "6 THz": {"by_the_defects": 280, "by_their_bonds_alone": 64, "in_the_pure_crystal": 17}, "8 THz": {"by_the_defects": 430, "by_their_bonds_alone": 280, "in_the_pure_crystal": 23}, "12 THz": {"by_the_defects": 260, "by_their_bonds_alone": 210, "in_the_pure_crystal": 37}, "16 THz": {"by_the_defects": 150, "by_their_bonds_alone": 190, "in_the_pure_crystal": 69}}}, "lowest_resonance": {"frequency_THz": 5.0}, "the_guest's_neighbours": [{"to": "4 B", "distance_Å": 1.79, "stretching_constant_eV_per_Å2": 20.0}, {"to": "6 N", "distance_Å": 1.9, "stretching_constant_eV_per_Å2": 13.2}], "principal_stiffnesses_against_moving_that_atom_alone_eV_per_Å2": {"Ni": [40.9, 40.9, 40.9]}}}, "agreement": "At 300 K, 1e20 of these defects per cm³ lower the mean conductivity by 72% in r²SCAN, 71% in HSE06 and 72% in PBEsol. So the methods agree closely on the added resistivity, whose largest value is 1.16 times the smallest. The lowest resonance is at 5.0 THz in r²SCAN, 7.2 THz in HSE06 and 5.0 THz in PBEsol.", "structure": {"host": {"cell_in_Å": {"r²SCAN": {"a": 3.613}, "HSE06": {"a": 3.597}, "PBEsol": {"a": 3.607}}, "sites_in_r²SCAN": [["B", "4a", 0.0, 0.0, 0.0], ["N", "4c", 0.25, 0.25, 0.25]], "starting_structure": "a measured one from the Crystallography Open Database"}, "the_guest's_place_in_r²SCAN_as_fractions_of_the_cell": [0.25, 0.25, 0.75], "nearby_atoms_in_r²SCAN_in_Å_from_the_guest_with_x_along_a_and_y_in_the_plane_of_a_and_b": [["Ni", 0.0, 0.0, 0.0], ["B", -1.04, -1.04, 1.04], ["B", 1.04, 1.04, 1.04], ["B", -1.04, 1.04, -1.04], ["B", 1.04, -1.04, -1.04], ["N", 0.0, 0.0, 1.91], ["N", -1.91, 0.0, 0.0], ["N", 0.0, 1.91, 0.0], ["N", 0.0, -1.91, 0.0], ["N", 1.91, 0.0, 0.0], ["N", 0.0, 0.0, -1.91]]}, "notes": {"on all the methods": ["These values are for this defect alone, spread at random, with no clusters or precipitates. The higher concentrations may be far more than the crystal can dissolve.", "A charged defect comes with free carriers or with other defects that balance its charge, and their own scattering is left out, as is any heat that carriers conduct. For a shallow dopant, the free carriers can scatter more than the dopant does.", "The charge's pull on the ions is included only within the supercell. In 16 tests in r²SCAN, carrying it on to 11 Å by Coulomb's law typically raised the added resistivity by about 10% (from −4 to +21%), so it's probably a little low here, unless other charges screen that pull. The rates at the lowest frequencies typically rose by half, and at most nearly threefold, while some others fell. In 56 more tests it moved the lowest resonance by over 10% in about a tenth, and at most by a factor of two.", "Scattering by the defect's spin, or by its hopping between equivalent distortions, is left out.", "Spin–orbit coupling is left out.", "In r²SCAN, the added resistivity at 1e20 per cm³ changes by 2% without the finest mesh of wavevectors, by relaxation times.", "The pure crystal's own force constants and scattering rates were calculated once beforehand, in 86 core-hours, which the runs below leave out.", "VASP prints its BRMIX warning once in a charged cell's first, rough run, since that starts from neutral atoms' density. That one is harmless."], "on r²SCAN": ["One distortion of the atoms around the defect is nearly unstable, with 3.4% of its stiffness in the pure crystal. Small errors in the force constants then matter much, so these values are rough."], "on PBEsol": ["One distortion of the atoms around the defect is nearly unstable, with 3.3% of its stiffness in the pure crystal. Small errors in the force constants then matter much, so these values are rough."]}, "run_times": ["r²SCAN relaxation in VASP, 2 runs (65 to 217 atoms): 740 to 2,466 s each on 32 vCPUs (Intel Xeon).", "r²SCAN relaxation in VASP (65 atoms): 164 s on 16 vCPUs (AMD EPYC).", "r²SCAN force constants in VASP (65 atoms): 872 s on 16 vCPUs (AMD EPYC).", "the change in the force constants, and the supercell's stability, 5 runs: 1 to 2 s each on 4 vCPUs (AMD EPYC, Intel Xeon).", "r²SCAN force constants in VASP, 11 runs (217 atoms): 1,016 to 2,108 s each on 32 vCPUs (AMD EPYC, Intel Xeon).", "the T-matrix, and the Boltzmann equation in phono3py, 3 runs: 285 to 395 s each on 16 vCPUs (AMD EPYC, Intel Xeon).", "the scattering's phase shifts, for any resonances, 3 runs: 73 to 96 s each on 16 vCPUs (AMD EPYC, Intel Xeon).", "HSE06 relaxation in VASP (65 atoms): 340 s on 16 vCPUs (AMD EPYC).", "HSE06 single point, with the orbitals' phases, in VASP (65 atoms): 143 s on 16 vCPUs (Intel Xeon).", "HSE06 force constants in VASP (65 atoms): 1,417 s on 16 vCPUs (AMD EPYC).", "PBEsol relaxation in VASP (65 atoms): 95 s on 16 vCPUs (AMD EPYC).", "PBEsol force constants in VASP (65 atoms): 395 s on 16 vCPUs (AMD EPYC)."]}